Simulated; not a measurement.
{"formula": "CaMgNi", "space_group": "P-62m", "property": "plasma frequency and Fermi velocity", "method": {"name": "r²SCAN", "program": "The DFT code and BoltzTraP2 26.3.1", "known_error": "In our tests on 28 metals, its plasma frequencies missed the measured ones by 13% in the median and were mostly too high, most of all in the magnets Fe and FeSn, at 1.7 and 2.6 times the measured."}, "notes": ["BoltzTraP2 interpolated the bands from 252 irreducible k-points. The sums over the Fermi surface are at 300 K, without spin–orbit coupling. The plasma frequency is Drude's, unscreened. All electrons are taken to have one mean free path λ, which isn't calculated. Correlations that make electrons heavier are left out."], "caution": "The crystal's structure or ground state is in some doubt; see the notes after the results.", "values": {"plasma_frequency_eV": 3.93, "rms_fermi_velocity_1e5_m_per_s": 5.48, "resistivity_times_mean_free_path_1e-16_ohm_m2": 18.3, "lowest_plasma_frequency_eV": 3.71, "highest_plasma_frequency_eV": 4.04, "resistivity_times_mean_free_path_along_best_axis_1e-16_ohm_m2": 17.7, "resistivity_times_mean_free_path_along_worst_axis_1e-16_ohm_m2": 19.6}, "structure": {"cell": {"a": 7.245, "c": 4.139}, "sites": [["Ca", "3f", 0.4137, 0, 0], ["Mg", "3g", 0.7577, 0, 0.5], ["Ni", "1a", 0, 0, 0], ["Ni", "2d", "1/3", "2/3", 0.5]], "relaxed_in": "r²SCAN", "starting_structure": "a calculated one from the Alexandria database"}, "ground_state": {"method": "r²SCAN", "program": "dft", "energy_above_hull_meV_per_atom": 77, "magnetic_order": "none"}, "notes_on_the_results": {"notes": ["The plasma frequency is 4.04 eV in the ab plane and 3.71 along c, with a root mean square of 3.93. On their own k-mesh, these sums have 0.41 states per eV and atom at the Fermi level.", "The resistivity times λ is 17.7 × 10⁻¹⁶ Ω m² in the ab plane and 19.6 along c, with a harmonic mean of 18.3.", "The remaining notes are on the crystal's structure and ground state.", "Another structure of this formula, one built by analogy with a form of CaMgPd, in space group Pnma, lies 9 meV per atom below the crystal."]}, "run_times": {"this_property": ["r²SCAN single point with band energies (9 atoms, 360 k-points, bands at 48 k-points): 24 s on 4 vCPUs (Intel Xeon).", "r²SCAN single point with band energies, 4 runs (9 atoms, 360 k-points): from 11 s (bands at 108 k-points) to 15 s (bands at 320 k-points) on 16 vCPUs (AMD EPYC), summing to 51 s.", "BoltzTraP2, band interpolation and Boltzmann transport, 3 runs (9 atoms, 5 bands): from 5 s (48 irreducible k-points) to 5 s (252 irreducible k-points) on 4 vCPUs (Intel Xeon), summing to 15 s.", "Together these used 16 vCPU-minutes."]}}